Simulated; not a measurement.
{"formula": "Sr3Ga2", "space_group": "C2/c", "property": "orbital make-up of the electronic states", "method": {"name": "r²SCAN, with Löwdin's projections of the states", "program": "our DFT code", "known_error": "In our tests on 61 crystals, our DFT code and VASP agreed within 0.05 eV on a centre and 1 point on a share nine times in ten, but another choice of orbitals often changes a share by 10 to 60% of itself, and typically moves a centre by 0.1 eV, or by 0.3 for an early metal's d and 0.7 for a metal's p."}, "notes": ["Our DFT code projects the states on free atoms' orbitals, made orthogonal by Löwdin's method, and our own script averages over energy, so counts and shares are approximate.", "A shell's centre is the mean energy of the middle 80% of its filled states, over all its element's atoms, and its marks are the means around their 10% and 90% points. Its count includes its share of the bonds, so a formally empty shell has one too.", "Energies are from the Fermi level, and states are counted down to −17 eV. A shell may have gaps between its marks, so its centre is a mean and needn't be a level. Weight in a distant band can pull a mark far out, and the centre too.", "Densities of states are of both spins, and are converged to about 5%, except beside narrow peaks and in dips. Those at the Fermi level are averaged over about 0.1 eV, so beside a steep edge they take in its tail.", "The rest of the states lies in shells that aren't named, such as most elements' outer s, or in no orbital, as between the atoms. Most metals' empty p shells aren't projected on, so their neighbours' counts and shares take in part of that weight.", "The empty d shell of Sr is projected on for the shares, and not for the counts.", "The d shell of Sr is wide enough to take in part of the neighbours' states, so its weight at the Fermi level can be too high."], "structure": {"cell": {"a": 8.872, "b": 8.776, "c": 8.842, "beta": 108.89}, "sites": [["Sr", "4e", 0, 0.1738, 0.25], ["Sr", "8f", 0.2053, 0.4577, 0.9661], ["Ga", "8f", 0.0897, 0.2095, 0.6619]], "relaxed_in": "r²SCAN", "starting_structure": "a calculated one, made by putting other elements into a structure from the Materials Project or the Crystallography Open Database and relaxing it with the learned potential PET-OMat"}, "values": {"filled_shells": {"Ga 4s": {"electrons_per_atom": 1.5, "centre_eV": -5.71, "lower_mark_eV": -7.0, "upper_mark_eV": -3.3}, "Ga 4p": {"electrons_per_atom": 3.1, "centre_eV": -1.17, "lower_mark_eV": -3.5, "upper_mark_eV": -0.3}}, "states_at_the_fermi_level_per_eV_per_atom": 0.65, "mean_states_per_eV_per_atom_in_ranges_from_the_fermi_level": {"−1.5 to 0 eV": 0.76, "−0.3 to 0 eV": 0.62, "0 to 0.3 eV": 0.51, "0 to 1.5 eV": 0.64}, "shares_at_the_fermi_level_percent": {"Sr 4d": 48, "Ga 4p": 44, "Ga 4s": 1, "the rest": 8}, "states_at_the_fermi_level_per_eV_per_atom_of_its_element": {"Sr 4d": 0.51, "Ga 4s": 0.02, "Ga 4p": 0.7}}, "ground_state": {"method": "r²SCAN", "program": "our DFT code", "energy_above_hull_meV_per_atom": 26, "magnetic_order": "none"}, "notes_on_the_results": {"notes": ["Within 1.5 eV of the Fermi level the density of states, per eV and atom and averaged over about 0.1 eV, is highest (1.05) at −0.50 eV. It stays above half of that from −1.43 to +0.13 eV. Within 1.5 eV of the Fermi level it is lowest (0.39) at the lower end of that range."]}, "run_times": {"this_property": ["Our DFT code, r²SCAN single point with density of states, 2 runs (10 atoms, 180 k-points, 968-point k-mesh for the density of states): 39 to 41 s each on 16 vCPUs (AMD EPYC).", "Of these, the runs added for the analysis of the shells (methods run: r²SCAN) used 10 vCPU-minutes.", "Of these, the runs added for the analysis of the Fermi level (methods run: r²SCAN) used 11 vCPU-minutes.", "A calculation may also rest on runs that weren't added for it."]}}